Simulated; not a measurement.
{"series": "On surfaces of ZnF₂, a metal atom takes 2 hfac in exchange for the surface's halide", "what_changes": "the face or the site", "about": "These values are gathered from the members' own records, and the series may have further members that aren't given here. A pair of members is compared in the methods that have both. The methods disagree on it if two put it in opposite orders, each by more than any stated margin, and it's otherwise too close to tell if one is within that margin. Signs are counted likewise. A percentage is null where the mean size is within the margin. Agreement between methods doesn't show that they're right.", "quantities": [{"quantity": "the energy to take up the last ligand from its acid, in eV", "methods_and_checks": ["A model of a step in thermal atomic layer etching. Materials and reagents are varied systematically, so this pair needn't be a known or workable etch. Each value is the energy of its equation's right side less the left, so a large positive one is a very unfavourable step. What isn't in square brackets is a gas. Each gas is the one written molecule, though some would condense or form dimers, as those of Al and Ga do strongly. Plane-wave PAW DFT, with no zero-point terms. Learned potentials proposed the structures, r²SCAN+rVV10 converged them, and any other method is a single point on those. RPBE has no dispersion term, so can put a state that dispersion binds, as it does a large adsorbed molecule, far too high. This sort missed our check against the temperatures at which chlorosilanes and TiCl₄ begin to etch fluoride powders, which tests only an order. Over 17 cases, the energy of an atom's whole removal from one flat face in r²SCAN+rVV10 put 28 of 38 like pairs (74%) in the measured order, where the mark was 75% and chance gives 50%. Those cases rest on seven slabs, and no other ligand or sort of surface was tested. With two or more ligands on the atom, one search alone can miss a far lower form. "], "members": [{"member": "ZnF₂(101)", "note": "[Zn with 1 hfac] + Hhfac → [Zn with 2 hfac] + HF. hfac is hexafluoroacetylacetonate. By a learned potential, the surface with 2 hfac on its Zn atom and 2 F fewer is metastable by about 0.4 eV. Its own record lists a doubt.", "r²SCAN+rVV10": -0.45, "HSE06-D3(BJ)": -0.09, "rev-vdW-DF2": -0.07, "RPBE": 1.36, "ωB97M-V": -0.44}, {"member": "ZnF₂(110)", "note": "[Zn with 1 hfac] + Hhfac → [Zn with 2 hfac] + HF. hfac is hexafluoroacetylacetonate. By a learned potential, the surface with 2 hfac on its Zn atom and 2 F fewer is metastable by about 1.2 eV. Its own record lists a doubt.", "r²SCAN+rVV10": 0.23, "HSE06-D3(BJ)": 0.51, "rev-vdW-DF2": 0.42, "RPBE": 1.71, "ωB97M-V": 0.19}, {"member": "ZnF₂(110) with one added ZnF₂ unit", "note": "[Zn with 1 hfac] + Hhfac → [Zn with 2 hfac] + HF. hfac is hexafluoroacetylacetonate. Its own record lists a doubt.", "r²SCAN+rVV10": -0.57, "HSE06-D3(BJ)": -0.33, "rev-vdW-DF2": -0.27, "RPBE": 0.99, "ωB97M-V": -0.58}], "agreement": {"margin": 0.03, "all methods but RPBE": {"on_each_member's_sign": {"agree": 3, "disagree": 0}, "on_each_pair's_order": {"agree": 3, "disagree": 0}}, "all methods": {"on_each_member's_sign": {"agree": 1, "disagree": 2}, "on_each_pair's_order": {"agree": 3, "disagree": 0}}, "HSE06-D3(BJ) against r²SCAN+rVV10": {"on_each_member's_sign": {"agree": 3, "disagree": 0}, "on_each_pair's_order": {"agree": 3, "disagree": 0}, "mean_difference": 0.293, "mean_absolute_difference_as_percent_of_the_mean_size": 70.4, "mean_absolute_difference_in_changes_between_members_as_percent_of_their_mean_size": 15.0}, "rev-vdW-DF2 against r²SCAN+rVV10": {"on_each_member's_sign": {"agree": 3, "disagree": 0}, "on_each_pair's_order": {"agree": 3, "disagree": 0}, "mean_difference": 0.29, "mean_absolute_difference_as_percent_of_the_mean_size": 69.6, "mean_absolute_difference_in_changes_between_members_as_percent_of_their_mean_size": 23.8}, "ωB97M-V against r²SCAN+rVV10": {"on_each_member's_sign": {"agree": 3, "disagree": 0}, "on_each_pair's_order": {"agree": 3, "disagree": 0}, "mean_difference": -0.0133, "mean_absolute_difference_as_percent_of_the_mean_size": 4.8, "mean_absolute_difference_in_changes_between_members_as_percent_of_their_mean_size": 6.3}, "RPBE against r²SCAN+rVV10": {"on_each_member's_sign": {"agree": 1, "disagree": 2}, "on_each_pair's_order": {"agree": 3, "disagree": 0}, "mean_difference": 1.62, "mean_absolute_difference_as_percent_of_the_mean_size": 388.0, "mean_absolute_difference_in_changes_between_members_as_percent_of_their_mean_size": 41.3}}}, {"quantity": "the energy for the atom to leave with its ligands, in eV", "methods_and_checks": ["A model of a step in thermal atomic layer etching. Materials and reagents are varied systematically, so this pair needn't be a known or workable etch. Each value is the energy of its equation's right side less the left, so a large positive one is a very unfavourable step. What isn't in square brackets is a gas. Each gas is the one written molecule, though some would condense or form dimers, as those of Al and Ga do strongly. Plane-wave PAW DFT, with no zero-point terms. Learned potentials proposed the structures, r²SCAN+rVV10 converged them, and any other method is a single point on those. RPBE has no dispersion term, so can put a state that dispersion binds, as it does a large adsorbed molecule, far too high. This sort missed our check against the temperatures at which chlorosilanes and TiCl₄ begin to etch fluoride powders, which tests only an order. Over 17 cases, the energy of an atom's whole removal from one flat face in r²SCAN+rVV10 put 28 of 38 like pairs (74%) in the measured order, where the mark was 75% and chance gives 50%. Those cases rest on seven slabs, and no other ligand or sort of surface was tested. With two or more ligands on the atom, one search alone can miss a far lower form. "], "members": [{"member": "ZnF₂(101)", "note": "[Zn with 2 hfac] → [vacancy] + Zn(hfac)₂. By a learned potential, the surface with 2 hfac on its Zn atom and 2 F fewer is metastable by about 0.4 eV. Its own record lists a doubt.", "r²SCAN+rVV10": 3.55, "HSE06-D3(BJ)": 2.77, "rev-vdW-DF2": 2.48, "RPBE": -0.5, "ωB97M-V": 3.36}, {"member": "ZnF₂(110)", "note": "[Zn with 2 hfac] → [vacancy] + Zn(hfac)₂. By a learned potential, the surface with 2 hfac on its Zn atom and 2 F fewer is metastable by about 1.2 eV. In r²SCAN+rVV10 the vacancy can heal by 0.7 eV. Its own record lists a doubt.", "r²SCAN+rVV10": 3.11, "HSE06-D3(BJ)": 2.16, "rev-vdW-DF2": 1.93, "RPBE": -1.45, "ωB97M-V": 2.92}, {"member": "ZnF₂(110) with one added ZnF₂ unit", "note": "[Zn with 2 hfac] → [vacancy] + Zn(hfac)₂. Its own record lists a doubt.", "r²SCAN+rVV10": 2.77, "HSE06-D3(BJ)": 2.01, "rev-vdW-DF2": 1.78, "RPBE": -0.98, "ωB97M-V": 2.59}], "agreement": {"margin": 0.03, "all methods but RPBE": {"on_each_member's_sign": {"agree": 3, "disagree": 0}, "on_each_pair's_order": {"agree": 3, "disagree": 0}}, "all methods": {"on_each_member's_sign": {"agree": 0, "disagree": 3}, "on_each_pair's_order": {"agree": 2, "disagree": 1}}, "HSE06-D3(BJ) against r²SCAN+rVV10": {"on_each_member's_sign": {"agree": 3, "disagree": 0}, "on_each_pair's_order": {"agree": 3, "disagree": 0}, "mean_difference": -0.83, "mean_absolute_difference_as_percent_of_the_mean_size": 26.4, "mean_absolute_difference_in_changes_between_members_as_percent_of_their_mean_size": 24.4}, "rev-vdW-DF2 against r²SCAN+rVV10": {"on_each_member's_sign": {"agree": 3, "disagree": 0}, "on_each_pair's_order": {"agree": 3, "disagree": 0}, "mean_difference": -1.08, "mean_absolute_difference_as_percent_of_the_mean_size": 34.4, "mean_absolute_difference_in_changes_between_members_as_percent_of_their_mean_size": 24.4}, "ωB97M-V against r²SCAN+rVV10": {"on_each_member's_sign": {"agree": 3, "disagree": 0}, "on_each_pair's_order": {"agree": 3, "disagree": 0}, "mean_difference": -0.187, "mean_absolute_difference_as_percent_of_the_mean_size": 5.9, "mean_absolute_difference_in_changes_between_members_as_percent_of_their_mean_size": 1.3}, "RPBE against r²SCAN+rVV10": {"on_each_member's_sign": {"agree": 0, "disagree": 3}, "on_each_pair's_order": {"agree": 2, "disagree": 1}, "mean_difference": -4.12, "mean_absolute_difference_as_percent_of_the_mean_size": 131.1, "mean_absolute_difference_in_changes_between_members_as_percent_of_their_mean_size": 103.8}}}, {"quantity": "the energy of the whole removal from this site, in eV", "methods_and_checks": ["A model of a step in thermal atomic layer etching. Materials and reagents are varied systematically, so this pair needn't be a known or workable etch. Each value is the energy of its equation's right side less the left, so a large positive one is a very unfavourable step. What isn't in square brackets is a gas. Each gas is the one written molecule, though some would condense or form dimers, as those of Al and Ga do strongly. Plane-wave PAW DFT, with no zero-point terms. Learned potentials proposed the structures, r²SCAN+rVV10 converged them, and any other method is a single point on those. RPBE has no dispersion term, so can put a state that dispersion binds, as it does a large adsorbed molecule, far too high. This sort missed our check against the temperatures at which chlorosilanes and TiCl₄ begin to etch fluoride powders, which tests only an order. Over 17 cases, the energy of an atom's whole removal from one flat face in r²SCAN+rVV10 put 28 of 38 like pairs (74%) in the measured order, where the mark was 75% and chance gives 50%. Those cases rest on seven slabs, and no other ligand or sort of surface was tested. With two or more ligands on the atom, one search alone can miss a far lower form. "], "members": [{"member": "ZnF₂(101)", "note": "[surface] + 2 Hhfac → [vacancy] + Zn(hfac)₂ + 2 HF. Its own record lists a doubt.", "r²SCAN+rVV10": 2.39, "HSE06-D3(BJ)": 2.18, "rev-vdW-DF2": 1.99, "RPBE": 1.34, "ωB97M-V": 2.28}, {"member": "ZnF₂(110)", "note": "[surface] + 2 Hhfac → [vacancy] + Zn(hfac)₂ + 2 HF. In r²SCAN+rVV10 the vacancy can heal by 0.7 eV. Its own record lists a doubt.", "r²SCAN+rVV10": 2.7, "HSE06-D3(BJ)": 2.28, "rev-vdW-DF2": 2.09, "RPBE": 1.11, "ωB97M-V": 2.52}, {"member": "ZnF₂(110) with one added ZnF₂ unit", "note": "[surface] + 2 Hhfac → [vacancy] + Zn(hfac)₂ + 2 HF. Its own record lists a doubt.", "r²SCAN+rVV10": 1.23, "HSE06-D3(BJ)": 0.85, "rev-vdW-DF2": 0.78, "RPBE": 0.01, "ωB97M-V": 1.07}], "agreement": {"margin": 0.03, "all methods but RPBE": {"on_each_member's_sign": {"agree": 3, "disagree": 0}, "on_each_pair's_order": {"agree": 3, "disagree": 0}}, "all methods": {"on_each_member's_sign": {"agree": 2, "disagree": 0, "too_close_to_tell": 1}, "on_each_pair's_order": {"agree": 2, "disagree": 1}}, "HSE06-D3(BJ) against r²SCAN+rVV10": {"on_each_member's_sign": {"agree": 3, "disagree": 0}, "on_each_pair's_order": {"agree": 3, "disagree": 0}, "mean_difference": -0.337, "mean_absolute_difference_as_percent_of_the_mean_size": 16.0, "mean_absolute_difference_in_changes_between_members_as_percent_of_their_mean_size": 14.3}, "rev-vdW-DF2 against r²SCAN+rVV10": {"on_each_member's_sign": {"agree": 3, "disagree": 0}, "on_each_pair's_order": {"agree": 3, "disagree": 0}, "mean_difference": -0.487, "mean_absolute_difference_as_percent_of_the_mean_size": 23.1, "mean_absolute_difference_in_changes_between_members_as_percent_of_their_mean_size": 14.3}, "ωB97M-V against r²SCAN+rVV10": {"on_each_member's_sign": {"agree": 3, "disagree": 0}, "on_each_pair's_order": {"agree": 3, "disagree": 0}, "mean_difference": -0.15, "mean_absolute_difference_as_percent_of_the_mean_size": 7.1, "mean_absolute_difference_in_changes_between_members_as_percent_of_their_mean_size": 4.8}, "RPBE against r²SCAN+rVV10": {"on_each_member's_sign": {"agree": 2, "disagree": 0, "too_close_to_tell": 1}, "on_each_pair's_order": {"agree": 2, "disagree": 1}, "mean_difference": -1.29, "mean_absolute_difference_as_percent_of_the_mean_size": 61.1, "mean_absolute_difference_in_changes_between_members_as_percent_of_their_mean_size": 36.7}}}]}